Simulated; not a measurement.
{"formula": "Ba3W2O9", "space_group": "R-3c", "property": "Raman spectrum", "method": {"name": "harmonic modes at Γ, from force constants, Born charges and Raman tensors by perturbation theory in r²SCAN, with Placzek's formula for a powder's areas at 532 nm and 300 K, off resonance", "program": "The DFT code, with our own scripts for the modes, their symmetries and their areas", "known_error": "In our tests on 40 insulators, half of 110 measured Raman lines were met within 1.4%, and nine in ten within 7%; the line of largest area was the one that is measured strongest in 8 of 10 crystals (whose spectra we took from memory), and no efficiency was set against a measured one."}, "notes": ["Strongest means of largest area. Widths aren't calculated, and a narrow line may stand taller.", "The values leave out spin–orbit coupling.", "The remaining notes are on the crystal's structure and ground state.", "In a wide-gap oxide of Ti, V, Nb, Ta, Mo or W, the gap in r²SCAN is typically 0 to 15% below the measured edge of absorption, by our tests."], "structure": {"cell": {"a": 10.159, "c": 13.996}, "sites": [["Ba", "18e", 0.3291, 0, 0.25], ["W", "12c", 0, 0, 0.145], ["O", "18e", 0.8549, 0, 0.25], ["O", "36f", -0.0014, 0.1604, 0.0896]], "relaxed_in": "r²SCAN", "starting_structure": "a measured one from the Crystallography Open Database"}, "values": {"lines_allowed_by_symmetry": 20, "strongest_line_cm-1": 860, "strongest_line_percent_of_area": 32, "strongest_line_efficiency_1e-9_per_cm_per_sr": 260, "total_efficiency_1e-9_per_cm_per_sr": 840, "lines": [{"frequency_cm-1": 57, "symmetry": "Eg", "area_percent_of_strongest": 3, "kinetic_energy_and_motion": "Ba 88%"}, {"frequency_cm-1": 89, "symmetry": "A1g", "area_percent_of_strongest": 13, "kinetic_energy_and_motion": "Ba 98%"}, {"frequency_cm-1": 109, "symmetry": "Eg", "area_percent_of_strongest": 41, "kinetic_energy_and_motion": "Ba 89%"}, {"frequency_cm-1": 314, "symmetry": "Eg", "area_percent_of_strongest": 44, "kinetic_energy_and_motion": "O 97%; bends W₂O₉ groups"}, {"frequency_cm-1": 319, "symmetry": "Eg", "area_percent_of_strongest": 16, "kinetic_energy_and_motion": "O 97%; bends W₂O₉ groups"}, {"frequency_cm-1": 382, "symmetry": "A1g", "area_percent_of_strongest": 16, "kinetic_energy_and_motion": "O 92%; bends W₂O₉ groups"}, {"frequency_cm-1": 484, "symmetry": "Eg", "area_percent_of_strongest": 18, "kinetic_energy_and_motion": "O 100%"}, {"frequency_cm-1": 770, "symmetry": "Eg", "area_percent_of_strongest": 16, "kinetic_energy_and_motion": "O 91%; stretches W–O antisymmetrically"}, {"frequency_cm-1": 860, "symmetry": "A1g", "area_percent_of_strongest": 100, "kinetic_energy_and_motion": "O 98%; stretches W–O symmetrically"}], "other_lines_cm-1": [64, 101, 132, 180, 190, 219, 226], "optical_modes_by_where_symmetry_allows_them": {"Raman": "6A1g + 14Eg", "infrared": "7A2u + 13Eu", "neither Raman nor infrared": "6A1u + 8A2g"}, "mean_electronic_permittivity": 3.91}, "ground_state": {"method": "r²SCAN", "program": "dft", "energy_above_hull_meV_per_atom": 0, "magnetic_order": "none"}, "notes_on_the_results": {"notes": ["Of the 20 lines, 9 are described in full, and 4 of the highest aren't listed at all. What is described has about 85% of the area, and takes in the 8 strongest.", "A separate calculation of its harmonic spectrum, by frozen waves, found no imaginary mode at its own wavevectors."]}, "run_times": {"this_property": ["r²SCAN DFPT Γ-point phonons, permittivity and Born charges with their ground state (28 atoms, 3×3×3 k-mesh, 4×4×4 k-mesh for the field's response in a reduced basis): 4.2 min on 16 vCPUs (AMD EPYC).", "r²SCAN DFPT Raman tensors and χ⁽²⁾ with their ground state (28 atoms, 3×3×3 k-mesh, 4×4×4 k-mesh for the field's response in a reduced basis): 10 min on 16 vCPUs (AMD EPYC).", "Together these used 3.8 vCPU-hours."]}}